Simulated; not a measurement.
{"formula": "ScPtZn2", "space_group": "Pmmn", "property": "electric field gradients and quadrupole couplings", "method": {"name": "r²SCAN", "program": "dft", "known_error": "These runs use's own PAW data, which differ from the ground state's."}, "notes": ["The gradients are for atoms at rest. Vzz is the tensor's principal value of largest size. A coupling is the size of eQVzz/h, for the isotope's tabulated quadrupole moment Q (Stone, IAEA, INDC(NDS)-0833, 2021).", "Spin–orbit coupling is left out, which can move the gradients at and beside Pt. In our tests it moved some heavy elements' by next to nothing, and Bi's in Bi₂Se₃ by over half.", "We haven't compared a gradient at Pt with measurement, so the known error doesn't cover it."], "caution": "Some of these results are doubtful; see the notes after them.", "structure": {"origin_choice": 2, "cell": {"a": 4.539, "b": 5.809, "c": 4.726}, "sites": [["Sc", "2a", 0.25, 0.25, 0.1461], ["Pt", "2b", 0.25, 0.75, 0.1869], ["Zn", "4e", 0.25, 0.5093, 0.6631]], "relaxed_in": "r²SCAN", "starting_structure": "a calculated one from the Open Quantum Materials Database"}, "values": {"sites": {"Sc": {"Vzz_1e21_V_per_m2": 3.09, "asymmetry": 0.26, "isotope": "45Sc", "quadrupole_coupling_size_MHz": 16.5, "highest_NQR_line_MHz": 3.5}, "Pt": {"Vzz_1e21_V_per_m2": 7.6, "asymmetry": 0.14, "Vzz_axis": "along a"}, "Zn": {"Vzz_1e21_V_per_m2": -2.43, "asymmetry": 0.55, "isotope": "67Zn", "quadrupole_coupling_size_MHz": 7.17, "highest_NQR_line_MHz": 2.04}}}, "ground_state": {"method": "r²SCAN", "program": "dft", "energy_above_hull_meV_per_atom": 24, "magnetic_order": "none"}, "notes_on_the_results": {"notes": ["By Löwdin's projections in the DFT code, Pt's d orbitals hold 9.15 electrons, and dxy + dx²−y² − (dxz + dyz)/2 − dz² is +0.01, with z along the axis of Vzz. These counts move charge from anions to cations, so they compare only between sites with like neighbours, and to about 0.03 electron. A positive imbalance makes Vzz more positive, but uneven p orbitals, which aren't counted, often outweigh it.", "The gradient at Pt is what is left of large parts that cancel.", "At Sc and Zn, a coarser mesh of k-points may change the gradient by up to a quarter, or by 0.04 × 10²¹ V/m² where it is small."]}, "run_times": {"this_property": ["r²SCAN single point with electric field gradients (8 atoms, 3,120 k-points): 2.0 min on 4 vCPUs (Intel Xeon).", "r²SCAN single point with electric field gradients on a coarser k-mesh as a check (8 atoms, 1,440 k-points): 31 s on 4 vCPUs (Intel Xeon).", "r²SCAN single point (8 atoms, 672 k-points): 23 s on 4 vCPUs (AMD EPYC).", "Together these used 11 vCPU-minutes."]}}